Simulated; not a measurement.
{"material": "amorphous SiO₂/largely crystalline HfO₂ with an oxide layer of 75% Ge and 25% B", "family": "dipole layers between amorphous silica and largely crystalline hafnia", "design": {"dopant": "Ge", "codopant": "B", "share": 25}, "added_cations_1e14_per_cm2": {"B": 1.81, "Ge": 5.44}, "method": "Learned potentials made this structure. NEP89 quenched the two films, and PET-MAD relaxed them, and then, with every mass set to 25 u, melted the middle of the stack at 5000 K, held it at 3200 K for 4.5 ps, cooled it to 1400 K in 9 ps and then to 100 K, and relaxed it. r²SCAN at 500 eV (PAW, Γ point, dipole correction) then relaxed it for up to 12 steps, towards 0.12 eV/Å. Atoms tagged 0 stayed where the potentials put them, and those tagged 2 moved as one body. The undoped stacks' and crystalline oxides' values were calculated beforehand in the DFT code, with the same PAW files. A threshold shift is the vacuum step of a blank, which is the same stack with a layer of HfO₂, less this stack's.", "check_against_measurements": "This method missed its check: for six elements, differences between mean shifts were 0.32 V off, where 0.25 was allowed and predicting no change gives 0.44. That supports a large change's direction, and not its size. The other quantities are unchecked. No measured shift was compared for B. No measured shift was compared for Ge.", "limits": "There is no silicon channel, gate metal or fixed charge, and the layer was put at the interface by hand. The potentials have no explicit long-range electrostatics. PET-MAD's energies favour large dipoles more than r²SCAN's do, so it probably exaggerates differences between layers. The slab's free faces can set its gap. The melt's height is fixed by an assumed volume for each oxide, which the added thickness mostly repeats.", "note": "This is one small glass. Its step scatters from glass to glass by 0.6 to 1.2 V, depending on the layer, so only the mean of many is a prediction. A state's shares are as the DFT code divides it among the atoms, and another division would give other shares.", "zero_of_the_shifts": "The blank only adds HfO₂ to HfO₂, which should shift nothing, yet its vacuum step lies 0.26 ± 0.05 V from that of the stack with no layer, for an unknown cause. So the zero of these shifts is unsure by about that much, and those from the blank were mostly more negative than the measured ones. This layer's mean shift is negative from the blank and positive from the stack with no layer, so the calculation doesn't show which way it moves a threshold.", "threshold_shift_of_all_cells_V": {"mean": -0.161, "standard_error": 0.087, "cells": 124, "mean_from_the_stack_with_no_layer": 0.099}, "r2SCAN": {"vacuum_step_hafnia_less_silica_eV": -1.274, "slab_gap_eV": 3.395, "highest_filled_state_shares": {"O": 0.95, "Si": 0.0, "Hf": 0.05, "B": 0.0, "Ge": 0.0}, "lowest_empty_state_shares": {"O": 0.58, "Si": 0.04, "Hf": 0.08, "B": 0.01, "Ge": 0.29}, "threshold_shift_V": -0.109, "largest_force_left_eV_per_angstrom": 0.115, "dopants": {"B": {"effective_coordination_number": 2.98, "oxygen_bond_angstrom": 1.378, "share_of_its_oxygens_on_Si": 0.5, "share_of_its_oxygens_on_Hf": 0.5}, "Ge": {"effective_coordination_number": 4.25, "oxygen_bond_angstrom": 1.778, "share_of_its_oxygens_on_Si": 0.19, "share_of_its_oxygens_on_Hf": 0.62}}, "Si_O_Si_bridges": 42, "oxygens_on_one_Si": 12, "O_O_bonds": 0}, "structure_from_the_learned_potentials": {"cell_angstrom": [10.5, 10.5, 29.0], "elements": "O O O O O O O O Si O Si O O O Si O Si O O Si O Si O O Si Si Si O O O Si O O O Si O Si O O O Si O O O O O O O O Si Si Si Si O Si O O O O Si O O Si O Si O Si O O O Si Si Hf O O Hf Hf O O O O Hf O O O O O Hf O Hf O O O O Hf O O Hf O Hf O Hf O O O O O O Hf O O O O Hf Hf Hf O Hf O O Hf O O O Hf O Hf O O O Hf Hf O O Hf O Hf O O O Hf O Hf O O O O O B B Ge O O O Ge O Ge O Ge O O O Ge Ge O O O", "tags": "00101010110110110010100000011110010101010110100010100010111100111010101121212222121221211112112121121212221122221211212211212212212211211112121111111111111111111111111", "positions_angstrom": [[5.346, 7.885, 5.524], [6.791, 5.822, 5.924], [7.835, 10.267, 10.379], [0.037, 2.566, 6.74], [6.672, 6.322, 12.199], [3.437, 4.273, 8.159], [8.896, 3.952, 19.168], [1.665, 0.792, 5.772], [3.93, 9.387, 12.433], [6.05, 2.005, 10.495], [1.586, 2.216, 6.534], [7.252, 4.505, 9.937], [1.697, 9.824, 9.692], [2.336, 8.826, 7.27], [8.439, 0.812, 9.308], [1.746, 3.567, 9.985], [7.77, 0.373, 6.372], [4.191, 5.452, 5.9], [7.275, 3.316, 12.286], [1.474, 7.513, 7.746], [6.508, 9.258, 17.8], [8.383, 5.905, 6.194], [7.542, 0.557, 7.968], [5.347, 9.317, 7.72], [9.937, 8.491, 5.984], [5.214, 8.133, 8.835], [2.143, 9.734, 5.909], [10.343, 3.212, 11.951], [4.82, 8.1, 12.736], [3.911, 8.334, 9.714], [0.537, 0.171, 10.385], [5.153, 6.782, 7.919], [8.458, 3.424, 8.059], [2.292, 3.504, 12.624], [2.932, 2.97, 8.974], [4.545, 10.421, 11.322], [5.375, 6.476, 6.322], [7.801, 8.638, 12.271], [8.534, 5.994, 7.819], [3.942, 10.213, 13.844], [9.028, 3.075, 6.561], [8.512, 0.663, 12.869], [9.895, 4.948, 9.802], [8.937, 9.77, 6.073], [8.6, 6.921, 10.526], [9.098, 7.178, 5.447], [3.725, 9.862, 5.468], [1.899, 6.135, 6.967], [10.047, 0.57, 9.14], [8.52, 4.809, 8.929], [7.252, 7.473, 11.228], [2.922, 4.879, 6.728], [5.168, 9.394, 6.092], [10.449, 7.977, 7.438], [8.579, 9.972, 11.785], [0.84, 8.941, 5.205], [6.364, 7.959, 9.966], [1.296, 1.324, 11.231], [10.153, 9.776, 11.429], [1.346, 2.933, 11.429], [6.382, 10.398, 5.658], [2.355, 1.893, 7.92], [2.404, 8.48, 10.207], [3.729, 2.138, 10.094], [4.7, 1.531, 11.226], [8.192, 1.866, 5.864], [2.724, 4.428, 13.906], [2.261, 3.598, 5.936], [1.672, 7.292, 9.343], [8.988, 4.465, 5.709], [9.813, 5.995, 11.027], [7.233, 3.06, 10.699], [3.863, 2.442, 23.37], [10.088, 4.773, 16.613], [2.574, 4.196, 23.74], [5.286, 4.163, 18.357], [1.197, 4.194, 22.27], [0.075, 9.445, 21.974], [7.855, 5.938, 21.78], [7.849, 9.439, 21.779], [4.11, 5.216, 13.629], [3.86, 9.442, 23.371], [6.095, 5.891, 18.427], [5.328, 5.943, 21.972], [5.014, 7.692, 23.791], [6.644, 4.12, 20.17], [2.601, 9.443, 21.788], [0.316, 6.923, 13.567], [1.406, 7.688, 20.217], [0.166, 4.482, 18.495], [0.507, 6.9, 11.588], [7.819, 7.691, 23.732], [6.518, 0.623, 20.096], [9.168, 6.571, 14.626], [1.196, 7.695, 22.272], [7.127, 7.754, 20.134], [2.568, 0.693, 23.742], [2.896, 9.456, 19.682], [0.016, 7.683, 16.739], [3.865, 5.942, 23.368], [9.288, 0.779, 20.243], [6.448, 4.194, 22.265], [4.763, 0.923, 16.043], [10.26, 7.695, 23.795], [5.016, 4.193, 23.793], [2.571, 7.696, 23.744], [1.52, 9.235, 18.269], [1.414, 4.194, 20.138], [9.108, 9.442, 23.363], [2.605, 5.946, 21.787], [0.078, 2.445, 21.974], [5.324, 9.445, 21.975], [3.846, 4.295, 19.716], [9.11, 2.444, 23.364], [5.629, 0.652, 17.799], [10.461, 0.448, 18.537], [5.011, 0.694, 23.795], [2.486, 2.501, 19.47], [7.818, 0.695, 23.728], [10.258, 0.694, 23.792], [5.478, 6.601, 13.714], [8.299, 9.133, 15.609], [7.821, 4.196, 23.741], [1.614, 6.147, 18.241], [6.441, 0.694, 22.263], [7.852, 2.452, 21.78], [7.894, 9.619, 19.657], [0.08, 5.946, 21.979], [10.262, 4.192, 23.794], [1.572, 0.691, 20.077], [1.195, 0.694, 22.27], [9.11, 5.942, 23.366], [4.65, 4.461, 16.442], [1.589, 5.577, 14.156], [6.444, 7.694, 22.262], [9.456, 5.264, 12.5], [2.914, 6.122, 19.77], [3.944, 7.777, 19.559], [0.742, 2.435, 18.382], [2.603, 2.44, 21.788], [7.712, 5.899, 19.566], [5.325, 2.445, 21.974], [7.899, 2.233, 19.632], [9.758, 6.328, 19.077], [6.343, 2.471, 18.133], [2.543, 8.721, 11.839], [0.0, 0.16, 16.529], [7.992, 6.817, 17.215], [9.63, 3.927, 12.844], [3.584, 3.622, 16.394], [4.947, 1.104, 14.305], [6.655, 1.601, 14.561], [3.977, 0.541, 18.94], [8.481, 2.202, 10.158], [7.105, 8.195, 16.499], [9.124, 3.318, 13.982], [7.881, 2.165, 13.475], [8.255, 0.762, 18.139], [9.403, 6.294, 16.296], [3.318, 2.958, 17.602], [2.846, 3.458, 15.234], [9.655, 8.981, 18.929], [0.45, 7.693, 18.624], [10.06, 9.222, 15.745], [5.958, 7.524, 15.408], [4.651, 2.055, 12.793], [0.396, 8.766, 14.292]]}, "structure_after_r2SCAN": {"cell_angstrom": [10.5, 10.5, 29.0], "elements": "O O O O O O O O Si O Si O O O Si O Si O O Si O Si O O Si Si Si O O O Si O O O Si O Si O O O Si O O O O O O O O Si Si Si Si O Si O O O O Si O O Si O Si O Si O O O Si Si Hf O O Hf Hf O O O O Hf O O O O O Hf O Hf O O O O Hf O O Hf O Hf O Hf O O O O O O Hf O O O O Hf Hf Hf O Hf O O Hf O O O Hf O Hf O O O Hf Hf O O Hf O Hf O O O Hf O Hf O O O O O B B Ge O O O Ge O Ge O Ge O O O Ge Ge O O O", "tags": "00101010110110110010100000011110010101010110100010100010111100111010101121212222121221211112112121121212221122221211212211212212212211211112121111111111111111111111111", "positions_angstrom": [[5.346, 7.885, 5.524], [6.791, 5.822, 5.924], [7.809, 10.288, 10.386], [0.037, 2.566, 6.74], [6.674, 6.326, 12.187], [3.437, 4.273, 8.159], [8.744, 4.11, 19.037], [1.665, 0.792, 5.772], [3.928, 9.42, 12.41], [6.037, 2.028, 10.494], [1.586, 2.216, 6.534], [7.245, 4.52, 9.922], [1.664, 9.814, 9.684], [2.336, 8.826, 7.27], [8.424, 0.82, 9.314], [1.699, 3.55, 9.934], [7.77, 0.373, 6.372], [4.191, 5.452, 5.9], [7.271, 3.349, 12.274], [1.474, 7.513, 7.746], [6.376, 9.408, 17.692], [8.383, 5.905, 6.194], [7.542, 0.557, 7.968], [5.347, 9.317, 7.72], [9.937, 8.491, 5.984], [5.214, 8.133, 8.835], [2.143, 9.734, 5.909], [10.282, 3.184, 11.92], [4.823, 8.123, 12.655], [3.906, 8.354, 9.704], [0.519, 0.178, 10.384], [5.153, 6.782, 7.919], [8.458, 3.424, 8.059], [2.219, 3.578, 12.552], [2.932, 2.97, 8.974], [4.548, 10.458, 11.31], [5.375, 6.476, 6.322], [7.8, 8.646, 12.265], [8.534, 5.994, 7.819], [3.95, 10.237, 13.821], [9.028, 3.075, 6.561], [8.462, 0.686, 12.872], [9.898, 4.963, 9.788], [8.937, 9.77, 6.073], [8.588, 6.935, 10.512], [9.098, 7.178, 5.447], [3.725, 9.862, 5.468], [1.899, 6.135, 6.967], [10.028, 0.58, 9.142], [8.52, 4.809, 8.929], [7.245, 7.487, 11.224], [2.922, 4.879, 6.728], [5.168, 9.394, 6.092], [10.449, 7.977, 7.438], [8.553, 9.996, 11.792], [0.84, 8.941, 5.205], [6.362, 7.971, 9.962], [1.294, 1.328, 11.219], [10.127, 9.809, 11.438], [1.289, 2.942, 11.385], [6.382, 10.398, 5.658], [2.355, 1.893, 7.92], [2.397, 8.487, 10.202], [3.719, 2.177, 10.105], [4.686, 1.567, 11.226], [8.192, 1.866, 5.864], [2.651, 4.507, 13.82], [2.261, 3.598, 5.936], [1.685, 7.286, 9.337], [8.988, 4.465, 5.709], [9.816, 6.025, 10.996], [7.219, 3.08, 10.693], [3.691, 2.599, 23.253], [9.919, 4.913, 16.496], [2.402, 4.352, 23.623], [5.15, 4.307, 18.267], [1.026, 4.351, 22.153], [-0.096, 9.601, 21.856], [7.684, 6.094, 21.662], [7.678, 9.596, 21.662], [4.042, 5.271, 13.521], [3.688, 9.599, 23.254], [5.946, 6.036, 18.302], [5.157, 6.1, 21.855], [4.842, 7.849, 23.674], [6.492, 4.268, 20.05], [2.43, 9.599, 21.67], [0.254, 7.005, 13.514], [1.229, 7.839, 20.101], [0.016, 4.622, 18.368], [0.488, 6.967, 11.544], [7.648, 7.848, 23.614], [6.364, 0.772, 19.968], [9.05, 6.694, 14.501], [1.025, 7.852, 22.155], [6.98, 7.904, 20.017], [2.397, 0.849, 23.624], [2.722, 9.608, 19.568], [-0.131, 7.824, 16.626], [3.694, 6.099, 23.251], [9.13, 0.936, 20.133], [6.277, 4.351, 22.148], [4.627, 1.09, 16.001], [10.088, 7.852, 23.678], [4.844, 4.35, 23.675], [2.4, 7.852, 23.626], [1.365, 9.374, 18.148], [1.252, 4.345, 20.016], [8.936, 9.599, 23.246], [2.434, 6.103, 21.669], [-0.094, 2.601, 21.857], [5.152, 9.601, 21.858], [3.69, 4.46, 19.602], [8.938, 2.6, 23.246], [5.5, 0.797, 17.754], [10.296, 0.604, 18.399], [4.84, 0.85, 23.677], [2.332, 2.642, 19.355], [7.647, 0.852, 23.611], [10.087, 0.85, 23.675], [5.435, 6.624, 13.657], [8.174, 9.263, 15.504], [7.65, 4.352, 23.624], [1.452, 6.289, 18.12], [6.27, 0.851, 22.145], [7.68, 2.608, 21.662], [7.756, 9.764, 19.555], [-0.091, 6.102, 21.862], [10.091, 4.349, 23.677], [1.399, 0.84, 19.96], [1.023, 0.851, 22.153], [8.938, 6.098, 23.248], [4.58, 4.52, 16.318], [1.539, 5.672, 14.101], [6.272, 7.851, 22.145], [9.498, 5.282, 12.469], [2.748, 6.274, 19.655], [3.771, 7.93, 19.479], [0.594, 2.585, 18.259], [2.432, 2.597, 21.671], [7.563, 6.054, 19.444], [5.154, 2.601, 21.857], [7.757, 2.4, 19.526], [9.601, 6.474, 18.967], [6.211, 2.617, 18.041], [2.531, 8.763, 11.831], [-0.132, 0.308, 16.392], [7.854, 6.964, 17.109], [9.613, 3.938, 12.818], [3.489, 3.71, 16.289], [4.891, 1.175, 14.277], [6.6, 1.662, 14.542], [3.817, 0.696, 18.864], [8.461, 2.214, 10.153], [6.967, 8.344, 16.398], [9.101, 3.354, 13.969], [7.855, 2.201, 13.475], [8.128, 0.914, 18.026], [9.256, 6.442, 16.179], [3.176, 3.097, 17.514], [2.753, 3.529, 15.137], [9.495, 9.128, 18.8], [0.291, 7.837, 18.5], [9.936, 9.361, 15.618], [5.837, 7.625, 15.324], [4.59, 2.114, 12.774], [0.295, 8.872, 14.194]]}, "run_times": ["melt and quench of 2 cells with the learned potential PET-MAD, 64 runs (167 atoms): 2,628 to 5,734 s each on 4 vCPUs (AMD EPYC, Intel Xeon).", "r²SCAN relaxation, 127 runs (167 atoms): 89 to 947 s each on 16 vCPUs (AMD EPYC, Intel Xeon).", "HSE06 single point, 4 runs (167 atoms): 550 to 1,149 s each on 16 vCPUs (AMD EPYC, Intel Xeon)."]}